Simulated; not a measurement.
{"formula": "Cr2P5O15", "space_group": "P2/c", "property": "electric field gradients and quadrupole couplings", "method": {"name": "r²SCAN+U (U = 1 eV on Cr)", "program": "dft", "known_error": "In our tests on 74 crystals, none a known magnet or with a U, 83 quadrupole couplings lay typically 10% from the measured ones, but small ones can be far off, and in four salts with nearly degenerate d orbitals Fe's Mössbauer splittings were mostly 1.6 to 3 times too large."}, "notes": ["The gradients are for atoms at rest. Vzz is the tensor's principal value of largest size. A coupling is the size of eQVzz/h, for the isotope's tabulated quadrupole moment Q (Stone, IAEA, INDC(NDS)-0833, 2021). A site's number counts its element's sites in the structure's order.", "The gradients are those of the magnetic state, whose order, uneven filling of the orbitals or slight distortion can give a site a gradient or an asymmetry that the structure's symmetry forbids. Where it makes a site's atoms differ, the largest is given. An NQR line leaves out the hyperfine field of that order, which would split it.", "The remaining notes are on the crystal's structure and ground state.", "In our tests on oxides, the gap in r²SCAN with a U missed measured ones by 0.5 eV on average, and was about as often too wide as too narrow.", "r²SCAN+U can choose the wrong magnetic order, or give one to a crystal that really has none."], "caution": "Some of these results are doubtful; see the notes after them.", "values": {"sites": {"Cr": {"Vzz_1e21_V_per_m2": 3.56, "asymmetry": 0.28, "isotope": "53Cr", "quadrupole_coupling_size_MHz": 12.9, "highest_NQR_line_MHz": 6.53}, "P1": {"Vzz_1e21_V_per_m2": -7.56, "asymmetry": 0.66}, "P2": {"Vzz_1e21_V_per_m2": -7.45, "asymmetry": 0.6}, "P3": {"Vzz_1e21_V_per_m2": -5.79, "asymmetry": 0.68}, "O1": {"Vzz_1e21_V_per_m2": 13.8, "asymmetry": 0.43, "Vzz_axis": "along c", "isotope": "17O", "quadrupole_coupling_size_MHz": 8.53, "highest_NQR_line_MHz": 2.48}, "O2": {"Vzz_1e21_V_per_m2": 10.3, "asymmetry": 0.15, "Vzz_axis": "towards a neighbouring P", "isotope": "17O", "quadrupole_coupling_size_MHz": 6.35, "highest_NQR_line_MHz": 1.9}, "O3": {"Vzz_1e21_V_per_m2": 10.6, "asymmetry": 0.12, "Vzz_axis": "towards a neighbouring P", "isotope": "17O", "quadrupole_coupling_size_MHz": 6.53, "highest_NQR_line_MHz": 1.95}, "O4": {"Vzz_1e21_V_per_m2": -8.25, "asymmetry": 0.94, "Vzz_axis": "at 89° to its shortest bond (to P)", "isotope": "17O", "quadrupole_coupling_size_MHz": 5.11, "highest_NQR_line_MHz": 1.36}, "O5": {"Vzz_1e21_V_per_m2": 14.5, "asymmetry": 0.2, "Vzz_axis": "at 20° to its shortest bond (to P)", "isotope": "17O", "quadrupole_coupling_size_MHz": 8.97, "highest_NQR_line_MHz": 2.67}, "O6": {"Vzz_1e21_V_per_m2": 10.0, "asymmetry": 0.09, "Vzz_axis": "towards a neighbouring P", "isotope": "17O", "quadrupole_coupling_size_MHz": 6.22, "highest_NQR_line_MHz": 1.86}, "O7": {"Vzz_1e21_V_per_m2": 13.4, "asymmetry": 0.55, "Vzz_axis": "at 23° to its shortest bond (to P)", "isotope": "17O", "quadrupole_coupling_size_MHz": 8.27, "highest_NQR_line_MHz": 2.36}, "O8": {"Vzz_1e21_V_per_m2": 9.21, "asymmetry": 0.42, "Vzz_axis": "at 13° to its shortest bond (to P)", "isotope": "17O", "quadrupole_coupling_size_MHz": 5.7, "highest_NQR_line_MHz": 1.66}}}, "structure": {"cell": {"a": 5.24, "b": 8.063, "c": 13.343, "beta": 106.52}, "sites": [["Cr", "4g", 0.0767, 0.2083, 0.4695], ["P", "2e", 0, 0.4324, 0.25], ["P", "4g", 0.3523, 0.3235, 0.893], ["P", "4g", 0.5075, -0.0149, 0.8591], ["O", "2f", 0.5, 0.0934, 0.25], ["O", "4g", 0.0689, 0.3421, 0.164], ["O", "4g", 0.1549, 0.3021, 0.9523], ["O", "4g", 0.2015, 0.0112, 0.582], ["O", "4g", 0.2466, 0.4454, 0.7972], ["O", "4g", 0.3541, 0.1246, 0.4091], ["O", "4g", 0.3575, 0.155, 0.8267], ["O", "4g", 0.3668, 0.3662, 0.5518]], "relaxed_in": "r²SCAN+U (U = 1 eV on Cr)", "starting_structure": "a calculated one from the Materials Project"}, "ground_state": {"method": "r²SCAN+U", "program": "dft", "energy_above_hull_meV_per_atom": 61, "magnetic_order": "ferromagnetic", "kind_of_order_is_decided_in_this_method": false}, "notes_on_the_results": {"notes": ["By Löwdin's projections, O1's p orbital along the axis of Vzz holds 1.47 electrons, and the two across it 1.81 each on average; O5's p orbital along the axis of Vzz holds 1.47 electrons, and the two across it 1.81 each on average; O7's p orbital along the axis of Vzz holds 1.48 electrons, and the two across it 1.81 each on average. These counts move charge from anions to cations, so they compare only between sites with like neighbours, and to about 0.03 electron. In our tests such counts followed large changes of a gradient, but not always those of about 10%.", "Where the asymmetry is near 1, Vzz's sign and axis say little.", "The remaining notes are on the crystal's structure and ground state.", "The magnetic order is undecided, since the lowest states are too close to rank with confidence.", "The electrons with a U may settle in several states, and this is the lowest that a search found in this cell."]}, "run_times": {"this_property": ["r²SCAN+U single point with electric field gradients (44 atoms, 96 k-points, spin-polarised): 1.7 min on 16 vCPUs (Intel Xeon).", "r²SCAN+U single point (44 atoms, 96 k-points, spin-polarised): 86 s on 16 vCPUs (AMD EPYC).", "Together these used 50 vCPU-minutes."]}}